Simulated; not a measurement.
{"formula": "BaIn2O4", "space_group": "P2_1/m", "property": "orbital make-up of the electronic states", "method": {"name": "r²SCAN, with Löwdin's projections of the states", "program": "our DFT code", "known_error": "In our tests on 61 crystals, our DFT code and VASP agreed within 0.05 eV on a centre and 1 point on a share nine times in ten, but another choice of orbitals often changes a share by 10 to 60% of itself, and typically moves a centre by 0.1 eV, or by 0.3 for an early metal's d and 0.7 for a metal's p."}, "notes": ["Our DFT code projects the states on free atoms' orbitals, made orthogonal by Löwdin's method, and our own script averages over energy, so counts and shares are approximate.", "A shell's centre is the mean energy of the middle 80% of its filled states, over all its element's atoms, and its marks are the means around their 10% and 90% points. Its count includes its share of the bonds, so a formally empty shell has one too.", "What a shell has below the lowest energy that is counted, as in the 2s bands of N, O and F, is left out, so its count can be short.", "Energies are from the valence-band top, and states are counted down to −12 eV, or −17 for Ba 5p and In 5s. A shell may have gaps between its marks, so its centre is a mean and needn't be a level. Weight in a distant band can pull a mark far out, and the centre too.", "The shares of the highest filled and the lowest empty state are means over any states that are degenerate with them. Those within 0.3 eV can differ, since a flatter band nearby can outweigh that state.", "The empty d shell of Ba is projected on for the shares, and not for the counts.", "The d shell of Ba is wide enough to take in part of the neighbours' states, so its weight in the filled states can be too high.", "These states are calculated without spin–orbit coupling, which would split Ba 5p and In 5p.", "The remaining notes are on the crystal's structure and ground state.", "The gap in r²SCAN is typically 20 to 30% too narrow, by our tests."], "caution": "Some of these results are doubtful; see the notes after them.", "values": {"filled_shells": {"Ba 5p": {"electrons_per_atom": 5.9, "centre_eV": -10.53, "lower_mark_eV": -10.9, "upper_mark_eV": -9.8}, "In 5s": {"electrons_per_atom": 0.6, "centre_eV": -4.3, "lower_mark_eV": -5.6, "upper_mark_eV": -2.8}, "In 5p": {"electrons_per_atom": 0.7, "centre_eV": -2.53, "lower_mark_eV": -4.9, "upper_mark_eV": -1.2}, "O 2p": {"electrons_per_atom": 5.1, "centre_eV": -1.5, "lower_mark_eV": -4.0, "upper_mark_eV": -0.3}}, "shares_within_0.3_eV_of_the_valence_band_top_percent": {"O 2p": 93, "Ba 5d": 1, "the rest": 5}, "shares_within_0.3_eV_of_the_conduction_band_bottom_percent": {"In 5s": 27, "O 2p": 14, "In 5p": 1, "Ba 5d": 1, "the rest": 57}, "shares_of_the_highest_filled_state_percent": {"O 2p": 95, "the rest": 5}, "shares_of_the_lowest_empty_state_percent": {"In 5s": 26, "O 2p": 11, "the rest": 63}}, "structure": {"cell": {"a": 6.379, "b": 4.352, "c": 8.09, "beta": 101.19}, "sites": [["Ba", "2e", 0.2315, 0.25, 0.4267], ["In", "2e", 0.3457, 0.25, 0.8684], ["In", "2e", 0.8442, 0.25, 0.8883], ["O", "2e", 0.0396, 0.25, 0.6946], ["O", "2e", 0.1454, 0.25, 0.0702], ["O", "2e", 0.5593, 0.25, 0.6895], ["O", "2e", 0.6376, 0.25, 0.0693]], "relaxed_in": "r²SCAN", "starting_structure": "a calculated one from the Open Quantum Materials Database"}, "ground_state": {"method": "r²SCAN", "program": "our DFT code", "energy_above_hull_meV_per_atom": 0, "magnetic_order": "none"}, "notes_on_the_results": {"notes": ["The highest energy at which Ba 5p holds most of the states is −10.28 eV, and the next band begins 5.20 eV above that.", "The rest of the states lies in shells that aren't named, such as most elements' outer s, or in no orbital, as between the atoms. At the conduction-band bottom it is so large that the named shells are a poor description. Most metals' empty p shells aren't projected on, so their neighbours' counts and shares take in part of that weight."]}, "run_times": {"this_property": ["Our DFT code, r²SCAN single point with density of states, 2 runs (14 atoms, 96 k-points, 819-point k-mesh for the density of states): 27 to 29 s each on 16 vCPUs (AMD EPYC).", "Of these, the runs added for the analysis of the shells (methods run: r²SCAN) used 7.7 vCPU-minutes.", "Of these, the runs added for the analysis of the band edges (methods run: r²SCAN) used 7.2 vCPU-minutes.", "A calculation may also rest on runs that weren't added for it."]}}